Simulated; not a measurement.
{"reaction": "[Cd(H₂O)₇]²⁺ + HPO₄²⁻ ⇌ [Cd(HPO₄)(H₂O)₅] + 2 H₂O", "what": "Binding of HPO₄²⁻, to give Cd(II) with 1 × phosphate, at a net charge of 0", "ligand": {"name": "phosphate", "as_a_neutral_molecule": "H₃PO₄", "SMILES_without_its_movable_protons,_and_with_its_donors_numbered": "[O-:1]P([O-:2])([O-:3])=[O:4]"}, "about": "An equilibrium in water at 25 °C and infinite dilution, of the sort that decides what wet etches, cleans and polishes dissolve and keep in solution. A complex here has one central atom, and is given in its lowest form found, with whatever number of bound waters that has. Ions and ligands are crossed to fill series, so many of these species would really precipitate, polymerise or react further, or form too slowly to be seen, and none of that is considered.", "series": ["Binding of HPO₄²⁻, to give M(II) with 1 × phosphate, at a net charge of 0", "Binding of L, with a charge of −2, to give Cd(II) with 1 × L, at a net charge of 0", "Binding of HPO₄²⁻, to give Cd(II) with n × phosphate, at a net charge of +2 − 2n"], "method": {"solvent": "There are two models of the water, both inside a continuum. The fuller one gives each solute 12 explicit outer waters, beyond any that are bound to its centre. The other has no outer waters. The continuum has no hydrogen bonds, and hydrates small or highly charged ions too weakly, so without outer waters a reaction that neutralises charge is often too favourable by many powers of ten.", "structures": "The learned potential OrbMol-v2, with a cheap continuum and corrections from DFT, searched the number of bound waters, the donors, the protons' places, the shape and the conformation. The lowest forms were then relaxed in B3LYP-D4 by PySCF, in C-PCM water with SMD's radii, with def2-SVP on H to F, def2-TZVP on heavier atoms (less the main groups' f functions), and diffuse functions on N, chalcogens and halogens. They were ranked by their free energy in ωB97M-V, the main method, less 8 kJ/mol for each bound water, which is our estimate of its gain from outer waters. The lowest was given outer waters, as were any close second and any likely form with one or two more bound waters, which may last only among outer ones. The lowest of those was then taken, by that method and the potential's vibrations, or by DFT's own where those were in doubt. It's used in every method. The model with no outer waters uses the form from which that cluster was begun, which needn't be its own lowest. Except under its clusters, a species is described below as it is with no outer waters.", "outer_waters": "The learned potential searched about 250 arrangements of the outer waters on that form, and B3LYP-D4 relaxed the whole of the likeliest cluster in which the solute keeps its protons and ligands. Its vibrations are from one-sided differences of DFT's forces, less the potential's estimate of their anharmonic error. A solute X has the chemical potential of X(H₂O)₁₂, less that of (H₂O)₁₂ at a twelfth of the liquid's concentration. One minimum so stands for the liquid's many arrangements. Bound waters may come off as it relaxes, which leaves more than 12 outer ones, and those further ones are subtracted at water's own chemical potential. The solute's conformation isn't searched again among the waters, so it may keep an inner hydrogen bond that they would really open. A free ligand, or an ion with only water's ligands, usually has the mean of two or three independent searches. Any CCSD(T) value with outer waters is ωB97M-V's, plus what CCSD(T) changes in the reaction without them, in which each proton is for this counted as H₃O⁺ less H₂O. There is none if a species has another form among the waters.", "free_energies": "All methods share the terms for nuclear motion: a rigid rotor with B3LYP-D4's unscaled harmonic vibrations, from differences of its forces, with Grimme's free-rotor entropy for modes under about 100 cm⁻¹. Small imaginary wavenumbers, which waters' nearly free turns often give, count as real. The terms include the spin's multiplicity and the symmetry number, which for a complex and its clusters is that of its donors on the nearest ideal polyhedron, halved if it's chiral and its ligand isn't. A linear complex has the whole molecule's, if that is larger. Other forms, conformers and orbital degeneracy aren't counted. Solutes are at 1 mol/L, and water is the pure liquid.", "energies": "Final energies are single points by PySCF, in the def2-TZVPD basis with density fitting, in SMD's continuum of water at 25 °C, with SMD18's radii for Br and I and at least 2 Å for each metal. Elements past Kr have def2's scalar-relativistic core potentials, and there is no other relativity, no spin–orbit coupling and no counterpoise correction. The second continuum is C-PCM, with 1.2 times the van der Waals radii (1.32 Å for H, and at least 2.4 Å for metals) and no surface tensions. The values in a vacuum are on the same structures. There most ions with two or more negative charges don't bind their last electrons, which only the basis holds in. CCSD(T) is a composite estimate of its basis limit in a vacuum, with ωB97M-V's solvation energy added: Hartree–Fock in quadruple zeta, MP2's correlation extrapolated from triple and quadruple zeta (both by PySCF), and Psi4's DLPNO-CCSD(T) less its local MP2 in triple zeta, with its normal cut-offs, but for a tight one on pairs and looser ones on triples. The bases are jun-cc-pV(n+d)Z for H, B to F and Al to Cl, cc-pwCVnZ for the d block, and aug-cc-pwCVnZ less its highest diffuse shell for the heavier p block, with core potentials from Cu on. The d block's outer cores and the heavier p block's d shells are correlated, and other cores are frozen. On 14 small reactions of ours, the local approximation was 0.014 eV (0.6% of their mean size) from canonical CCSD(T) on average, and at most 0.04 eV (3%), and bound every complex a little too weakly.", "water": "With outer waters, a water molecule's chemical potential is the step from (H₂O)₁₂ to (H₂O)₁₃, by the means of about 16 searches of each. Without them, it's that of one molecule in the continuum, at 55.34 mol/L.", "properties": "Charges, spins and Wiberg's bond orders are of ωB97M-V's orbitals in SMD, in intrinsic atomic orbitals that are built on the free atoms' Hartree–Fock orbitals. The frontier levels are that calculation's too, where the lowest empty one is often a diffuse state, and the dipole is about the centre of mass.", "tests": "Of 464 species that were searched again with twice the starts, 13 came out over 14 kJ/mol lower with outer waters, which is 2.5 powers of ten in a constant, and 13 as much higher. The largest fall was 25 kJ/mol. Of 925 searches of outer waters on ions that had several, 1 ended over 25 kJ/mol above their middle one, or the lower of two. Such a stray is left out, but wouldn't be noticed in a complex with a ligand, which nearly always has only one. In 189 reactions with no outer waters, ωB97M-V/def2-QZVPPD was 2.9 kJ/mol from the main method on average (4.2% of their free energies' mean size). In 189 reactions with no outer waters, ωB97M-V by Psi4 was 0.9 kJ/mol from the main method on average (1.3% of their free energies' mean size).", "runs": "The runs below include those on rival forms, whose warnings needn't apply to the forms that are used."}, "results": [{"model": "with 12 outer waters", "equation": "[Cd(H₂O)₇]²⁺ + HPO₄²⁻ ⇌ [Cd(HPO₄)(H₂O)₅] + 2 H₂O", "known_error": "Against 553 binding constants that were measured, or follow from measured constants, ωB97M-V's values with 12 outer waters were 2.5 powers of ten off on average (50% of their mean size), with a mean error of +1.8. The other methods' average misses were: PBE0-D3(BJ) 3.3, r²SCAN-D4 2.9, CCSD(T) 2.5 (on 131). Between like-charged cases that differ only in the ion or the ligand, the 2741 changes were off by 67% of their measured mean size, and 92% of the 1754 of a power of ten or more had the right sign. Within one oxidation state, the 2708 changes were off by 67% of their measured mean size, and 92% of the 1736 of a power of ten or more had the right sign. The check of ωB97M-V, whose marks were 2 powers of ten, 50% and 85%, was missed. For the 270 with a ligand that we class, like this one, as binding by one donor, the mean error was +0.3, with a standard deviation of 1.9. For the 77 with this case's charges, the mean error was +2.1, with a standard deviation of 2.1. For the 25 with this ion, the mean error was +1.1, with a standard deviation of 2.6. For the 30 with this ligand, the mean error was −0.5, with a standard deviation of 2.0.", "scatter": "Independent searches of one solute's outer waters scatter by about 6 kJ/mol, which here is a standard deviation of about 1.4 in the value.", "log₁₀ K of binding": {"ωB97M-V": 3.9, "PBE0-D3(BJ)": 6.3, "r²SCAN-D4": 4.6, "CCSD(T)": 5.1}, "agreement": "The 4 methods agree in sign, and span 2.4, or 62% of ωB97M-V's value. They share the structures and the model of the water, whose errors aren't in that spread."}, {"model": "with no outer waters", "equation": "[Cd(H₂O)₇]²⁺ + HPO₄²⁻ ⇌ [Cd(HPO₄)(H₂O)₅] + 2 H₂O", "known_error": "Against 553 binding constants that were measured, or follow from measured constants, ωB97M-V's values with no outer waters were 9.3 powers of ten off on average (185% of their mean size), with a mean error of +9.3. The other methods' average misses were: PBE0-D3(BJ) 10.0, r²SCAN-D4 10.1, LC-ωPBE-D3(BJ) 10.4, CCSD(T) 9.1 (on 188). Between like-charged cases that differ only in the ion or the ligand, the 2741 changes were off by 121% of their measured mean size, and 93% of the 1754 of a power of ten or more had the right sign. Within one oxidation state, the 2708 changes were off by 120% of their measured mean size, and 93% of the 1736 of a power of ten or more had the right sign. The check of ωB97M-V, whose marks were 2 powers of ten, 50% and 85%, was missed. For the 270 with a ligand that we class, like this one, as binding by one donor, the mean error was +6.9, with a standard deviation of 5.1. For the 77 with this case's charges, the mean error was +10.2, with a standard deviation of 3.4. For the 25 with this ion, the mean error was +6.9, with a standard deviation of 4.5. For the 30 with this ligand, the mean error was +6.5, with a standard deviation of 3.8.", "log₁₀ K of binding": {"ωB97M-V": 10.5, "PBE0-D3(BJ)": 12.1, "r²SCAN-D4": 11.7, "LC-ωPBE-D3(BJ)": 11.6, "CCSD(T)": 11.7}, "agreement": "The 5 methods agree in sign, and span 1.6, or 15% of ωB97M-V's value. They share the structures and the model of the water, whose errors aren't in that spread.", "in_another_continuum": {"ωB97M-V in C-PCM": 18.7}}], "free_energy's_parts_kJ_per_mol": {"ωB97M-V energy in a vacuum": -1635.0, "ωB97M-V SMD solvation": 1560.1, "B3LYP-D4 nuclear motion, with spin and symmetry": 14.9, "total with no outer waters": -60.0, "ωB97M-V change to the model with outer waters": 37.5, "total with 12 outer waters": -22.4}, "species": [{"species": "[Cd(H₂O)₇]²⁺", "spin": "singlet", "coordination_number": 7, "shape": "capped trigonal prismatic", "bonds_to_the_centre": [{"donor": "H₂O", "B3LYP-D4_lengths_Å": [2.363, 2.377, 2.39, 2.394, 2.402, 2.414, 2.434], "ωB97M-V_bond_orders": [0.1, 0.1, 0.09, 0.09, 0.09, 0.09, 0.08]}], "ωB97M-V_charges_e": {"Cd": 1.61, "H₂O, on average": 0.06}, "most_positive_proton": {"on": "O", "ωB97M-V_charge_e": 0.429, "B3LYP-D4_bond_length_Å": 0.971}, "ωB97M-V_levels_eV": {"highest filled": -11.826, "lowest empty": 0.205}, "ωB97M-V_dipole_D": 5.0, "ωB97M-V_SMD_solvation_energy_kJ_per_mol": -905.4, "CCSD_T1_diagnostic": 0.0099, "B3LYP-D4_zero_point_energy_kJ_per_mol": 440.9, "B3LYP-D4_symmetric_stretch_of_the_bonds_to_the_centre_cm⁻¹": 290, "symmetry_number": 2, "searched": {"relaxations by the learned potential": 264, "constitutions ranked by DFT": 12, "forms that DFT began to relax": 7}, "other_forms": [{"form": "[Cd(H₂O)₆]²⁺", "spin": "singlet", "shape": "octahedral", "donors": {"H₂O": 6}, "free_energy_above_it_with_no_outer_waters_kJ_per_mol": {"ωB97M-V": -4.4, "PBE0-D3(BJ)": -9.8, "r²SCAN-D4": -1.4, "LC-ωPBE-D3(BJ)": -11.4}}, {"form": "[Cd(H₂O)₅]²⁺", "spin": "singlet", "shape": "trigonal bipyramidal", "donors": {"H₂O": 5}, "free_energy_above_it_with_no_outer_waters_kJ_per_mol": {"ωB97M-V": 10.3, "PBE0-D3(BJ)": 2.7, "r²SCAN-D4": 17.3, "LC-ωPBE-D3(BJ)": -0.6}}], "forms_compared_with_outer_waters": {"about": "Each is from its own search, and as DFT left it. Their free energies are by ωB97M-V and the learned potential's vibrations, and are unsure by about 10 kJ/mol. ", "forms": [{"form": "[Cd(H₂O)₇]²⁺", "spin": "singlet", "shape": "capped trigonal prismatic", "donors": {"H₂O": 7}, "free_energy_kJ_per_mol": 0}, {"form": "[Cd(H₂O)₆]²⁺", "spin": "singlet", "shape": "octahedral", "donors": {"H₂O": 6}, "free_energy_kJ_per_mol": 0}]}, "its_clusters_with_outer_waters": [{"hydrogen_bonds_given_to_the_outer_waters": 13, "hydrogen_bonds_taken_from_them": 3, "ωB97M-V_charge_on_them_e": 0.59, "B3LYP-D4_bonds_to_the_centre_Å": {"H₂O": [2.393, 2.398, 2.408, 2.408, 2.417, 2.456, 2.457]}, "ωB97M-V_chemical_potential_less_that_with_no_outer_waters_kJ_per_mol": -9.7}, {"hydrogen_bonds_given_to_the_outer_waters": 14, "hydrogen_bonds_taken_from_them": 4, "ωB97M-V_charge_on_them_e": 0.58, "B3LYP-D4_bonds_to_the_centre_Å": {"H₂O": [2.386, 2.4, 2.403, 2.42, 2.434, 2.437, 2.493]}, "ωB97M-V_chemical_potential_less_that_with_no_outer_waters_kJ_per_mol": -15.1}]}, {"species": "HPO₄²⁻", "spin": "singlet", "the_ligands'_movable_protons_are_on": {"phosphoryl O": 1}, "most_positive_proton": {"on": "O", "ωB97M-V_charge_e": 0.405, "B3LYP-D4_bond_length_Å": 0.97}, "ωB97M-V_most_negative_donor's_charge_e": -1.22, "ωB97M-V_levels_eV": {"highest filled": -8.876, "lowest empty": 1.12}, "ωB97M-V_dipole_D": 5.08, "ωB97M-V_SMD_solvation_energy_kJ_per_mol": -1017.7, "CCSD_T1_diagnostic": 0.0162, "B3LYP-D4_zero_point_energy_kJ_per_mol": 65.9, "symmetry_number": 1, "searched": {"relaxations by the learned potential": 176, "constitutions ranked by DFT": 1, "forms that DFT began to relax": 3}, "its_clusters_with_outer_waters": [{"hydrogen_bonds_given_to_the_outer_waters": 1, "hydrogen_bonds_taken_from_them": 10, "ωB97M-V_charge_on_them_e": -0.66, "ωB97M-V_chemical_potential_less_that_with_no_outer_waters_kJ_per_mol": -61.8}, {"hydrogen_bonds_given_to_the_outer_waters": 1, "hydrogen_bonds_taken_from_them": 8, "ωB97M-V_charge_on_them_e": -0.56, "ωB97M-V_chemical_potential_less_that_with_no_outer_waters_kJ_per_mol": -60.8}, {"hydrogen_bonds_given_to_the_outer_waters": 1, "hydrogen_bonds_taken_from_them": 10, "ωB97M-V_charge_on_them_e": -0.68, "ωB97M-V_chemical_potential_less_that_with_no_outer_waters_kJ_per_mol": -68.3}]}, {"species": "[Cd(HPO₄)(H₂O)₅]", "spin": "singlet", "coordination_number": 6, "shape": "distorted octahedral", "opposite_each_other": ["H₂O and H₂O", "H₂O and phosphoryl O of HPO₄"], "bonds_to_the_centre": [{"donor": "phosphoryl O of HPO₄", "B3LYP-D4_lengths_Å": [2.26], "ωB97M-V_bond_orders": [0.14]}, {"donor": "H₂O", "B3LYP-D4_lengths_Å": [2.313, 2.334, 2.385, 2.417, 2.433], "ωB97M-V_bond_orders": [0.12, 0.11, 0.1, 0.09, 0.09]}], "ωB97M-V_charges_e": {"Cd": 1.59, "HPO₄": -1.68, "H₂O, on average": 0.02}, "the_ligands'_movable_protons_are_on": {"phosphoryl O": 1}, "most_positive_proton": {"on": "O", "ωB97M-V_charge_e": 0.434, "B3LYP-D4_bond_length_Å": 0.972}, "ωB97M-V_levels_eV": {"highest filled": -9.673, "lowest empty": 0.367}, "ωB97M-V_dipole_D": 21.76, "ωB97M-V_SMD_solvation_energy_kJ_per_mol": -301.4, "CCSD_T1_diagnostic": 0.0125, "B3LYP-D4_zero_point_energy_kJ_per_mol": 393.7, "symmetry_number": 4, "searched": {"relaxations by the learned potential": 660, "constitutions ranked by DFT": 84, "forms that DFT began to relax": 14}, "other_forms": [{"form": "[Cd(HPO₄)(H₂O)₄]", "spin": "singlet", "shape": "trigonal bipyramidal", "donors": {"phosphoryl O of HPO₄": 1, "H₂O": 4}, "the_ligands'_movable_protons_are_on": {"phosphoryl O": 1}, "free_energy_above_it_with_no_outer_waters_kJ_per_mol": {"ωB97M-V": -3.9, "PBE0-D3(BJ)": -9.4, "r²SCAN-D4": -0.8, "LC-ωPBE-D3(BJ)": -10.1}}, {"form": "[Cd(HPO₄)(H₂O)₆]", "spin": "singlet", "shape": "capped trigonal prismatic", "donors": {"phosphoryl OH of HPO₄": 1, "H₂O": 6}, "the_ligands'_movable_protons_are_on": {"phosphoryl O, bound to the centre": 1}, "free_energy_above_it_with_no_outer_waters_kJ_per_mol": {"ωB97M-V": 16.0, "PBE0-D3(BJ)": 17.8, "r²SCAN-D4": 12.5, "LC-ωPBE-D3(BJ)": 20.3}}], "B3LYP-D4_harmonic_wavenumbers_cm⁻¹": "26 56 61 76 84 89 96 103 117 132 134 142 156 172 187 193 245 249 266 276 299 365 380 389 394 413 415 426 463 493 499 512 525 531 544 547 765 791 919 950 976 1014 1034 1107 1578 1579 1594 1596 1603 3198 3327 3414 3747 3749 3768 3803 3803 3806 3822 3824", "B3LYP-D4_atoms_Å": "Cd 0.000 0.000 0.000; O 1.039 -2.784 2.020; P 0.056 -1.774 2.582; O 0.435 -0.330 2.193; O 0.219 -1.891 4.198; O -1.407 -2.043 2.221; O -1.189 -2.063 -0.501; O -0.422 0.563 -2.203; O -2.151 0.405 1.026; O 1.806 -1.533 -0.279; O 1.024 2.097 0.029; H 1.680 2.204 -0.680; H -1.431 -2.266 0.439; H -2.893 0.276 0.415; H -1.126 0.021 -2.596; H 1.666 -2.080 0.545; H 2.661 -1.092 -0.152; H -0.719 1.482 -2.308; H -0.397 -1.320 4.684; H -2.027 -1.856 -0.942; H -2.121 -0.416 1.576; H 1.517 2.242 0.854", "forms_compared_with_outer_waters": {"about": "Each is from its own search, and as DFT left it. Their free energies are by ωB97M-V and the learned potential's vibrations, and are unsure by about 10 kJ/mol. ", "forms": [{"form": "[Cd(HPO₄)(H₂O)₅]", "spin": "singlet", "shape": "octahedral", "donors": {"phosphoryl O of HPO₄": 1, "H₂O": 5}, "the_ligands'_movable_protons_are_on": {"phosphoryl O": 1}, "free_energy_kJ_per_mol": 0}, {"form": "[Cd(HPO₄)(H₂O)₄]", "spin": "singlet", "shape": "square pyramidal", "donors": {"phosphoryl O of HPO₄": 1, "H₂O": 4}, "the_ligands'_movable_protons_are_on": {"phosphoryl O": 1}, "free_energy_kJ_per_mol": 19}, {"form": "[Cd(HPO₄)(H₂O)₆]", "spin": "singlet", "shape": "pentagonal bipyramidal", "donors": {"phosphoryl OH of HPO₄": 1, "H₂O": 6}, "the_ligands'_movable_protons_are_on": {"phosphoryl O, bound to the centre": 1}, "free_energy_kJ_per_mol": 28}]}, "its_clusters_with_outer_waters": [{"hydrogen_bonds_given_to_the_outer_waters": 7, "hydrogen_bonds_taken_from_them": 7, "ωB97M-V_charge_on_them_e": 0.0, "B3LYP-D4_bonds_to_the_centre_Å": {"phosphoryl O of HPO₄": [2.299], "H₂O": [2.33, 2.331, 2.351, 2.359, 2.413]}, "ωB97M-V_chemical_potential_less_that_with_no_outer_waters_kJ_per_mol": -56.6}], "the_first_cluster's_B3LYP-D4_atoms_Å": "Cd 0.000 0.000 0.000; O -3.543 0.963 -0.065; P -3.282 -0.461 -0.534; O -2.035 -1.056 0.170; O -4.524 -1.393 -0.116; O -3.153 -0.584 -2.048; O 0.694 -0.653 2.126; O -1.165 1.876 0.831; O 1.271 -1.969 -0.575; O -1.001 -3.512 -0.260; O -0.512 0.251 -2.281; O 1.961 1.244 -0.201; H -4.739 -1.354 0.872; H 0.607 -1.623 2.267; H 1.624 -0.391 2.269; H -2.079 1.676 0.492; H -1.241 1.724 1.803; H 1.993 -2.103 0.059; H 0.611 -2.681 -0.391; H -1.458 -2.634 -0.190; H -0.971 -3.724 -1.222; H -0.006 -0.454 -2.761; H -1.458 -0.026 -2.354; H 2.365 1.279 0.706; H 1.773 2.165 -0.441; O -0.936 -3.842 -3.026; H -1.888 -3.580 -3.171; H -0.829 -4.706 -3.452; O 1.036 2.289 3.958; H 0.166 1.839 3.845; H 1.234 2.223 4.904; O -1.458 1.174 3.497; H -2.197 1.579 3.974; H -1.712 0.226 3.353; O -4.104 1.381 -3.666; H -3.772 0.659 -3.074; H -4.144 0.976 -4.545; O 0.930 -1.821 -3.341; H 0.265 -2.549 -3.357; H 1.328 -1.915 -2.451; O -3.501 -3.056 -3.117; H -3.391 -2.131 -2.773; H -3.767 -3.558 -2.317; O 2.839 1.061 2.344; H 3.752 1.185 2.644; H 2.259 1.558 2.980; O -0.096 -3.271 2.412; H -0.333 -3.573 1.511; H 0.367 -4.013 2.830; O -3.943 -4.142 -0.506; H -2.991 -4.168 -0.295; H -4.200 -3.219 -0.293; O -4.977 -1.244 2.481; H -5.033 -0.259 2.532; H -4.059 -1.437 2.778; O -2.228 -1.383 2.841; H -1.591 -2.104 3.008; H -2.162 -1.252 1.858; O -4.878 1.498 2.209; H -4.240 1.891 2.823; H -4.363 1.338 1.372"}], "run_times": ["a search by a learned potential (OrbMol-v2, with a cheap continuum), with single points by B3LYP-D4 in C-PCM water in PySCF, 3 runs (3 to 25 atoms): 18 to 315 s each on 8 vCPUs (AMD EPYC).", "relaxation of the likeliest forms by B3LYP-D4 in C-PCM water, in PySCF, 6 runs (16 to 25 atoms): 116 to 1,190 s each on 8 vCPUs (AMD EPYC, Intel Xeon).", "a search by a learned potential (OrbMol-v2, with a cheap continuum), with single points and forces by B3LYP-D4 in C-PCM water in PySCF (25 atoms): 228 s on 8 vCPUs (Intel Xeon).", "relaxation of the likeliest forms by B3LYP-D4 in C-PCM water, in PySCF, 2 runs (3 to 6 atoms): 17 to 89 s each on 4 vCPUs (AMD EPYC, Intel Xeon).", "vibrations by B3LYP-D4 in C-PCM water, in PySCF, 2 runs (3 to 6 atoms): 5 to 32 s each on 4 vCPUs (AMD EPYC).", "def2-TZVPD single points in PySCF, in four functionals in SMD water, and in ωB97M-V also in C-PCM and a vacuum, 13 runs (3 to 25 atoms): 11 to 1,319 s each on 4 vCPUs (AMD EPYC, Intel Xeon).", "vibrations by B3LYP-D4 in C-PCM water, in PySCF, 7 runs (16 to 25 atoms): 158 to 1,339 s each on 16 vCPUs (AMD EPYC, Intel Xeon).", "a search of outer waters by a learned potential (OrbMol-v2, with a cheap continuum), 11 runs (42 to 61 atoms): 477 to 1,581 s each on 32 vCPUs (AMD EPYC, Intel Xeon).", "relaxation with outer waters by B3LYP-D4 in C-PCM water, in PySCF, 9 runs (42 to 58 atoms): 444 to 1,453 s each on 16 vCPUs (AMD EPYC, Intel Xeon).", "def2-TZVPD single points in PySCF, in three functionals in SMD water, 6 runs (55 to 61 atoms): 696 to 1,290 s each on 32 vCPUs (AMD EPYC, Intel Xeon).", "def2-TZVPD single points in PySCF, in three functionals in SMD water, 5 runs (42 to 55 atoms): 458 to 1,082 s each on 16 vCPUs (AMD EPYC).", "vibrations with outer waters by B3LYP-D4 in C-PCM water, in PySCF, 10 runs (42 to 61 atoms): 1,220 to 4,546 s each on 32 vCPUs (AMD EPYC, Intel Xeon).", "a search by a learned potential (OrbMol-v2, with a cheap continuum), with single points by B3LYP-D4 in C-PCM water in PySCF (22 atoms): 353 s on 16 vCPUs (AMD EPYC).", "a search by a learned potential (OrbMol-v2, with a cheap continuum), with single points and forces by B3LYP-D4 in C-PCM water in PySCF, 2 runs (22 to 25 atoms): 550 to 603 s each on 16 vCPUs (AMD EPYC).", "a search for forms with more bound waters by a learned potential (OrbMol-v2, with a cheap continuum), with single points by B3LYP-D4 in C-PCM water in PySCF (25 atoms): 75 s on 8 vCPUs (AMD EPYC).", "relaxation with outer waters by B3LYP-D4 in C-PCM water, in PySCF, 2 runs (61 atoms): 764 to 1,169 s each on 32 vCPUs (AMD EPYC)."]}